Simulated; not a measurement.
{"formula": "La2SbS5Br", "space_group": "Pnma", "property": "electric field gradients and quadrupole couplings", "method": {"name": "r²SCAN", "program": "dft", "known_error": "In our tests on 74 crystals, 83 quadrupole couplings of various elements lay typically 10% from the measured ones, and within 25% four times in five, though small ones can be far off."}, "notes": ["The gradients are for atoms at rest. Vzz is the tensor's principal value of largest size. A coupling is the size of eQVzz/h, for the isotope's tabulated quadrupole moment Q (Stone, IAEA, INDC(NDS)-0833, 2021). A site's number counts its element's sites in the structure's order.", "Spin–orbit coupling is left out, which can move the gradients at and beside Sb. In our tests it moved some heavy elements' by next to nothing, and Bi's in Bi₂Se₃ by over half.", "The remaining notes are on the crystal's structure and ground state.", "The gap in r²SCAN is typically 20 to 30% too narrow, by our tests."], "caution": "Some of these results are doubtful; see the notes after them.", "structure": {"cell": {"a": 9.002, "b": 5.473, "c": 18.072}, "sites": [["La", "4c", 0.1588, 0.25, 0.2003], ["La", "4c", 0.226, 0.25, 0.469], ["Sb", "4c", 0.0144, 0.25, 0.6674], ["S", "4c", 0.28, 0.25, 0.6413], ["S", "4c", 0.4269, 0.25, 0.9578], ["S", "4c", 0.4841, 0.25, 0.1556], ["S", "8d", 0.1513, 0.56, 0.827], ["Br", "4c", 0.0988, 0.25, 0.0285]], "relaxed_in": "r²SCAN", "starting_structure": "a calculated one from the Materials Project"}, "values": {"sites": {"La1": {"Vzz_1e21_V_per_m2": -2.59, "asymmetry": 0.7, "isotope": "139La", "quadrupole_coupling_size_MHz": 12.9, "highest_NQR_line_MHz": 2.62}, "La2": {"Vzz_1e21_V_per_m2": 3.81, "asymmetry": 0.97, "isotope": "139La", "quadrupole_coupling_size_MHz": 19.0, "highest_NQR_line_MHz": 3.65}, "Sb": {"Vzz_1e21_V_per_m2": -28.0, "asymmetry": 0.77, "isotope": "121Sb", "quadrupole_coupling_size_MHz": 368, "highest_NQR_line_MHz": 101}, "S1": {"Vzz_1e21_V_per_m2": 12.0, "asymmetry": 0.06, "isotope": "33S", "quadrupole_coupling_size_MHz": 20.1, "highest_NQR_line_MHz": 10.1}, "S2": {"Vzz_1e21_V_per_m2": 12.4, "asymmetry": 0.07, "isotope": "33S", "quadrupole_coupling_size_MHz": 20.8, "highest_NQR_line_MHz": 10.4}, "S3": {"Vzz_1e21_V_per_m2": 11.8, "asymmetry": 0.12, "isotope": "33S", "quadrupole_coupling_size_MHz": 19.8, "highest_NQR_line_MHz": 9.92}, "S4": {"Vzz_1e21_V_per_m2": 25.0, "asymmetry": 0.05, "isotope": "33S", "quadrupole_coupling_size_MHz": 41.9, "highest_NQR_line_MHz": 20.9}, "Br": {"Vzz_1e21_V_per_m2": -1.68, "asymmetry": 0.71, "Vzz_axis": "along b", "isotope": "79Br", "quadrupole_coupling_size_MHz": 12.5, "highest_NQR_line_MHz": 6.77}}}, "ground_state": {"method": "r²SCAN", "program": "dft", "energy_above_hull_meV_per_atom": 0, "magnetic_order": "none"}, "notes_on_the_results": {"notes": ["By Löwdin's projections, Br's p orbital along the axis of Vzz holds 1.81 electrons, and the two across it 1.80 each on average. These counts move charge from anions to cations, so they compare only between sites with like neighbours, and to about 0.03 electron. In our tests an imbalance of under 0.2 electron followed the gradient poorly.", "Where the asymmetry is near 1, Vzz's sign and axis say little."]}, "run_times": {"this_property": ["r²SCAN single point with electric field gradients (36 atoms, 40 k-points): 22 s on 16 vCPUs (AMD EPYC).", "r²SCAN single point (36 atoms, 40 k-points): 45 s on 16 vCPUs (AMD EPYC).", "Together these used 18 vCPU-minutes."]}}